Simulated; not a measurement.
{"formula": "Ca2MnGaO5", "space_group": "Pnma", "property": "magnetic moments under pressure", "method": {"name": "r²SCAN+U (U = 1.7 eV on Mn), from cells of slightly less and more volume with the shape and atoms relaxed, at 0 K", "program": "dft", "known_error": "In our tests of r²SCAN on three strongly magnetic metals, the net moment's fall with pressure was within 12% of the measured one in two of them, but three times too small in YFe₂, and in 29 crystals whose d ln m/d ln V was 1 or more, another meta-GGA found no magnetic order in half, and typically differed by a factor of two in the rest."}, "notes": ["The remaining notes are on the crystal's structure and ground state.", "r²SCAN+U can choose the wrong magnetic order, or give one to a crystal that really has none."], "caution": "The crystal's structure or ground state is in some doubt; see the notes after the results.", "structure": {"cell": {"a": 5.322, "b": 14.975, "c": 5.541}, "sites": [["Ca", "8d", 0.019, 0.1099, 0.4753], ["Mn", "4a", 0, 0, 0], ["Ga", "4c", 0.0459, 0.25, 0.9343], ["O", "4c", 0.3973, 0.25, 0.8756], ["O", "8d", 0.0346, 0.644, 0.9264], ["O", "8d", 0.236, 0.5149, 0.2686]], "relaxed_in": "r²SCAN+U (U = 1.7 eV on Mn)", "starting_structure": "a calculated one from the Materials Project"}, "values": {"log_moment_slope_with_log_volume": 0.2, "hydrostatic_bulk_modulus_GPa": 137}, "ground_state": {"method": "r²SCAN+U", "program": "dft", "energy_above_hull_meV_per_atom": 0, "magnetic_order": "ferromagnetic", "kind_of_order_is_decided_in_this_method": false}, "notes_on_the_results": {"notes": ["With 2% less and more volume (steps of 0.02 in ln V), and the shape and atoms relaxed, in the same magnetic order, the pressure changes by +2.86 and −2.60 GPa, which is a bulk modulus of 137 GPa. Each 1% of volume changes a by 0.35%, b by 0.35% and c by 0.30%.", "The integral of the spin density's size, which is 0.47 μB per atom, changes by −0.37% when squeezed and by +0.41% when stretched, so d ln m/d ln V is 0.20. The net moment doesn't change.", "The remaining notes are on the crystal's structure and ground state.", "The magnetic order is undecided, since the lowest states are too close to rank with confidence.", "The crystal comes out as a metal with its U, which suits insulators: a U favours moments, and an order of charges or orbitals that would open a gap can be missed."]}, "run_times": {"this_property": ["r²SCAN+U relaxation in a fixed cell, 6 runs (36 atoms, 200 k-points, spin-polarised): from 91 s (2 steps) to 3.9 min (6 steps) on 16 vCPUs (AMD EPYC), summing to 17 min."]}}